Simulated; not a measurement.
{"formula": "Ca11Ga7", "space_group": "Fm-3m", "property": "Bader charges", "method": {"name": "r²SCAN, with Bader's analysis of the density", "program": "our DFT code", "known_error": "In our tests on over 100 crystals, our DFT code's and VASP's mean charges of an element differed by 0.01 e in the median, and by about 0.3 e at most, in perchlorates, where our DFT code's match a calculation with all the electrons."}, "notes": ["Sites are numbered by element in the order of the structure's list, and are given only where an element's atoms differ by 0.05 e or more.", "A Bader charge is not an oxidation state: in a salt it's usually smaller, and in an alloy it also counts how the atoms share the space.", "Our own script averages the atoms' charges, and gives any maximum of the density on a bond between two like atoms of a non-metal or metalloid to those atoms.", "Electrons between the atoms, as in an electride, count as an atom's unless the density has a maximum there."], "values": {"mean_charges_e": {"Ca": 1.25, "Ga": -1.96}, "charges_of_unlike_sites_e": {"Ca1": 0.59, "Ca2": 1.21, "Ca3": 1.31, "Ca4": 1.26, "Ga1": -2.72, "Ga2": -1.38}, "mean_basin_volumes_Å3": {"Ca": 18.1, "Ga": 45.1}}, "structure": {"cell": {"a": 16.023}, "sites": [["Ca", "4a", 0, 0, 0], ["Ca", "4b", 0.5, 0.5, 0.5], ["Ca", "32f", 0.3701, 0.3701, 0.3701], ["Ca", "48h", 0, 0.1678, 0.1678], ["Ga", "24e", 0.2799, 0, 0], ["Ga", "32f", 0.1913, 0.1913, 0.1913]], "relaxed_in": "r²SCAN", "starting_structure": "a calculated one from the Materials Project"}, "ground_state": {"method": "r²SCAN", "program": "our DFT code", "energy_above_hull_meV_per_atom": 10, "magnetic_order": "none"}, "run_times": {"this_property": ["Our DFT code, r²SCAN single point with Bader charges (36 atoms, 5×5×5 k-mesh): 27 s on 16 vCPUs (AMD EPYC)."]}}